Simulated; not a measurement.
{"formula": "Sc5NiIn4", "space_group": "P4/mmm", "property": "relaxed structure and formation energy", "method": {"name": "r²SCAN", "program": "dft", "known_error": "On alloys and other crystals with few anions or none in our tests, it missed measured formation enthalpies by 0.05 eV per atom and volumes by 1.5% on average. Its competing phases and elements may have used any of our builds. Put on one zero, their energies agreed within 0.13 meV per atom in nine of ten, but about one magnetic run in fifty ended in another state."}, "notes": ["A learned potential took the relaxation's first steps, and DFT finished it. No distortion of lower symmetry was looked for, except any that an order of spins or orbitals brings, so the crystal may be unstable against one.", "The hull is built from a list of measured and predicted phases of these elements, in the same method. Most of those were relaxed by a learned potential and then loosely by DFT, which in a few left the potential's cell as it was.", "In our tests the cohesive energies of 22 transition metals missed by 0.4 eV per atom on average, and a compound carries its elements' errors in proportion.", "The states at the Fermi level are averaged over about 0.1 eV.", "A label such as Sc1 counts that element's sites, in the structure's order.", "The formation energy is relative to hcp Sc (ferromagnetic in r²SCAN, unlike the real metal; the moments lower that metal by about 40 meV per Sc atom), ferromagnetic fcc Ni and tetragonal In.", "Our list of phases has no other structure of this formula, so none was compared.", "r²SCAN can give a metal moments that are too large, or that the real one lacks, and can choose the wrong order."], "caution": "Some of these results are doubtful; see the notes after them.", "structure": {"cell": {"a": 3.199, "c": 20.492}, "sites": [["Sc", "1a", 0, 0, 0], ["Sc", "2g", 0, 0, 0.2129], ["Sc", "2g", 0, 0, 0.4258], ["Ni", "1d", 0.5, 0.5, 0.5], ["In", "2h", 0.5, 0.5, 0.1063], ["In", "2h", 0.5, 0.5, 0.318]], "relaxed_in": "r²SCAN", "before_relaxation": {"source": "a calculated one from the Alexandria database", "space_group": "P4/mmm", "cell": {"a": 3.293, "c": 19.685}, "sites": [["Sc", "1a", 0, 0, 0], ["Sc", "2g", 0, 0, 0.2124], ["Sc", "2g", 0, 0, 0.424], ["Ni", "1d", 0.5, 0.5, 0.5], ["In", "2h", 0.5, 0.5, 0.1062], ["In", "2h", 0.5, 0.5, 0.3173]]}}, "values": {"formation_energy_eV_per_atom": -0.537, "energy_above_hull_meV_per_atom": 28, "cohesive_energy_eV_per_atom": 3.98, "band_gap_eV": 0.0, "states_at_fermi_level_per_eV_per_atom": 0.53, "unenhanced_sommerfeld_coefficient_mJ_per_K2_per_mol_of_atoms": 1.24, "density_g_per_cm3": 5.88, "volume_Å3_per_atom": 20.97, "magnetic_order": "ferrimagnetic", "kind_of_order_is_decided_in_this_method": false, "net_moment_μB_per_formula_unit": 0.47, "dimensions_of_bonding": 3, "is_polar": false, "nearest_neighbours_Å": {"Sc–Ni": 2.73, "Sc–In": 3.12}, "neighbours": {"Sc1": "8 In at 3.14 Å and 4 Sc at 3.20 Å [cuboctahedron]", "Sc2": "8 In (4 at 3.12 and 4 at 3.14 Å) and 4 Sc at 3.20 Å [cuboctahedron]", "Sc3": "4 Ni at 2.73 Å, 5 Sc (1 at 3.04 and 4 at 3.20 Å) and 4 In at 3.16 Å", "Ni": "8 Sc at 2.73 Å [cube]", "In1": "8 Sc at 3.14 Å and 4 In at 3.20 Å [cuboctahedron]", "In2": "8 Sc (4 at 3.12 and 4 at 3.16 Å) and 4 In at 3.20 Å [cuboctahedron]"}, "shortest_distances_of_other_pairs_Å": {"Ni–Ni": 3.2, "Ni–In": 3.73}, "lowest_mixture_of_other_formulas": [{"formula": "Sc5Ni2In4", "space_group": "Pbam", "share_of_atoms": 0.55, "formation_energy_eV_per_atom": -0.594, "structure_is_from": "the Materials Project"}, {"formula": "ScIn", "space_group": "P4/mmm", "share_of_atoms": 0.3, "formation_energy_eV_per_atom": -0.556, "structure_is_from": "the Materials Project"}, {"formula": "Sc2In", "space_group": "P6_3/mmc", "share_of_atoms": 0.15, "formation_energy_eV_per_atom": -0.477, "structure_is_from": "the Materials Project"}], "energy_above_that_mixture_meV_per_atom": 28}, "notes_on_the_results": {"notes": ["The relaxed crystal is itself among the listed phases, one from Alexandria.", "The magnetic order is undecided, since the lowest states are too close to rank with confidence."]}, "run_times": {"relaxation_and_ground_state": ["The learned potential PET-OMat, first guess at the structure, which DFT may not use (10 atoms): 7 s on 4 vCPUs (Intel Xeon).", "r²SCAN single point, 7 runs (10 atoms): from 13 s (242 k-points, light settings) to 36 s (242 k-points, spin-polarised, light settings) on 4 vCPUs (AMD EPYC), summing to 2.6 min.", "r²SCAN single point, 10 runs (spin-polarised): from 14 s (20 atoms, 144 k-points, light settings) to 68 s (40 atoms, 64 k-points, light settings) on 16 vCPUs (AMD EPYC), summing to 4.2 min.", "r²SCAN relaxation, 4 runs (spin-polarised): from 20 s (10 atoms, 484 k-points, 4 steps) to 58 s (20 atoms, 242 k-points, 4 steps) on 16 vCPUs (AMD EPYC), summing to 2.1 min.", "r²SCAN single point, 4 runs (20 atoms, spin-polarised, light settings): from 28 s to 34 s (both of those: 144 k-points) on 16 vCPUs (AMD EPYC), summing to 2.1 min.", "r²SCAN single point with band energies (10 atoms, 484 k-points, bands at 126 k-points, spin-polarised): 23 s on 16 vCPUs (AMD EPYC).", "Together these used 2.5 vCPU-hours."]}}